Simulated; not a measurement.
{"formula": "LiY(BH4)4", "space_group": "P-42m", "property": "dielectric response", "method": {"name": "r²SCAN perturbation theory for the field, and r²SCAN+rVV10 finite displacements for the vibrations, at 0 K", "program": "dft", "known_error": "In our tests against measurements, in r²SCAN, electronic permittivities of main-group and closed-shell compounds were typically 4% too high (65 crystals), and static ones under 20 were 4% off (85, mostly measured at room temperature)."}, "notes": ["Harmonic stretches of bonds to H lie several per cent above the real ones.", "The indices and the reflectance, at normal incidence, hold well below the gap and above the vibrations, and the polarisability is by Clausius and Mossotti's relation. A single permittivity is a mean over directions, and the single index and the reflectance follow from the mean electronic permittivity. The principal indices are listed lowest first, and the birefringence is their spread.", "Tensors have x along a and y in the plane of a and b, and a Born tensor is that of the atom at its site's listed position, with a row for each direction of the field. An element's sites are numbered in the structure's order.", "The listed frequencies are harmonic, at Γ and transverse, with each degenerate set given once. Stability away from Γ wasn't calculated.", "The static permittivity is for a cell that keeps its shape, so it leaves out any part from a piezoelectric strain.", "The remaining notes are on the crystal's structure and ground state.", "The gap in r²SCAN+rVV10 is typically 20 to 30% too narrow, by our tests."], "caution": "Some of these results are doubtful; see the notes after them.", "structure": {"cell": {"a": 6.127, "c": 5.538}, "sites": [["Li", "1a", 0, 0, 0], ["Y", "1d", 0.5, 0.5, 0], ["B", "4n", 0.2517, 0.2517, 0.2197], ["H", "4n", 0.131, 0.131, 0.3258], ["H", "4n", 0.2344, 0.2344, 0.9974], ["H", "8o", 0.2131, 0.4442, 0.2664]], "relaxed_in": "r²SCAN+rVV10", "starting_structure": "a calculated one from the Materials Project"}, "values": {"static_permittivity": 4.03, "electronic_permittivity": 2.52, "ionic_permittivity": 1.51, "refractive_index": 1.59, "principal_refractive_indices": [1.539, 1.612, 1.612], "birefringence": 0.073, "reflectance_below_the_gap": 0.052, "electronic_polarisability_Å3_per_formula_unit": 16.7, "static_permittivity_tensor": [[4.44, 0, 0], [0, 4.44, 0], [0, 0, 3.2]], "electronic_permittivity_tensor": [[2.6, 0, 0], [0, 2.6, 0], [0, 0, 2.37]], "born_charges_e": [{"site": "Li", "mean": 1.13, "tensor": [[1.33, 0, 0], [0, 1.33, 0], [0, 0, 0.73]]}, {"site": "Y", "mean": 2.73, "tensor": [[2.97, 0, 0], [0, 2.97, 0], [0, 0, 2.23]]}, {"site": "B", "mean": 0.05, "tensor": [[0.04, -0.01, 0.01], [-0.01, 0.04, 0.01], [0.01, 0.01, 0.06]]}, {"site": "H1", "mean": -0.17, "tensor": [[-0.21, -0.17, 0.08], [-0.17, -0.21, 0.08], [0.04, 0.04, -0.1]]}, {"site": "H2", "mean": -0.32, "tensor": [[-0.26, -0.17, 0.06], [-0.17, -0.26, 0.06], [0.01, 0.01, -0.44]]}, {"site": "H3", "mean": -0.26, "tensor": [[-0.18, -0.14, 0.07], [-0.05, -0.47, 0], [0.07, 0.06, -0.13]]}], "infrared_active_frequencies_cm-1": [84, 119, 180, 217, 244, 301, 426, 427, 476, 558, 582, 1071, 1115, 1131, 1198, 1204, 1251, 1353, 1362, 2269, 2276, 2330, 2336, 2354, 2566, 2578], "permittivity_that_each_adds": [0.0, 0.03, 0.3, 0.01, 0.17, 0.54, 0.06, 0.29, 0.0, 0.01, 0.0, 0.0, 0.0, 0.0, 0.01, 0.03, 0.0, 0.01, 0.0, 0.0, 0.01, 0.01, 0.0, 0.01, 0.01, 0.0], "other_optical_frequencies_cm-1": [37, 179, 217, 225, 228, 458, 474, 512, 611, 1065, 1071, 1116, 1233, 1237, 1265, 1371, 2276, 2340, 2344, 2366, 2587], "highest_polar_longitudinal_frequency_cm-1": 2579}, "ground_state": {"method": "r²SCAN+rVV10", "program": "dft", "energy_above_hull_meV_per_atom": 15, "magnetic_order": "none"}, "notes_on_the_results": {"notes": ["Of the 1.51 that the ions add to the mean permittivity, 0.54 comes from the vibration at 301 cm⁻¹ (kinetic energy 91% Li), 0.30 from that at 180 cm⁻¹ (52% B, 27% H and 21% Y) and 0.29 from that at 427 cm⁻¹ (60% B, 22% H and 18% Y). The polar vibrations' mean frequency, weighted by what each adds and taken over inverse squares, is 270 cm⁻¹. That leaves out those under 180 cm⁻¹, which together add only 0.04.", "The lowest optical vibration's kinetic energy is 65% B and 35% H, and the highest one's 91% H.", "The lowest vibration at Γ, at 37 cm⁻¹, is too near zero to tell whether the crystal would distort.", "The stiffness against its softest strain is too small, or too uncertain, to tell whether the structure is mechanically stable."]}, "run_times": {"this_property": ["r²SCAN+rVV10 finite-difference Γ-point phonons with their ground state (22 atoms, 48 k-points): 46 s on 16 vCPUs (AMD EPYC).", "r²SCAN DFPT permittivity and Born charges with their ground state (22 atoms, 48 k-points, further k-points of its own for the field's response): 9 s on 16 vCPUs (AMD EPYC).", "Together these used 15 vCPU-minutes."]}}